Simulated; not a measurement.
{"formula": "Ba2MnO3", "space_group": "C2/c", "property": "surface energy and band edges", "of": {"face": "(0 0 1)", "termination": "O, with Ba at 0.48 Å beneath it as cut"}, "method": {"name": "r²SCAN+U (U = 1.7 eV on Mn) on a slab, with HSE06 for the band edges that are marked so", "program": "dft", "known_error": "Magnets with a gap are untested, and on ten faces of other crystals ionisation energies were on average 0.8 eV too low in r²SCAN and 0.4 eV off in HSE06, and up to 1.7 and 1.1 too low. No slab in those tests had a U."}, "notes": ["The slab was started in the crystal's magnetic order, and no other was tried at the face.", "The band edges are the crystal's own, and leave out the face's states in the gap.", "The moments are sizes, for each element's outermost atoms, however deep those lie. Each is within a sphere whose radius is about 0.4 of its atom's shortest bond, so a change in that bond at the face changes the value by that alone.", "The cut breaks 17.8 Ba–O (2.67 to 2.74 Å) bonds per nm², for the two new faces together.", "With a U, the d or f electrons at a face may have several states, and no other was sought.", "The slab is bare and stoichiometric. A learned potential (PET-OMat) chose its cut and starting positions, from which r²SCAN+U relaxed it, with its middle held. A reconstruction may have been missed.", "The remaining notes are on the crystal's structure and ground state.", "A measured crystal that otherwise matches it is reported with a distortion to a lower symmetry, which the calculated one lacks.", "In our tests on oxides of divalent Mn or Ni, the gap in r²SCAN with a U was mostly too narrow, by up to 1.8 eV.", "r²SCAN+U can choose the wrong magnetic order, or give one to a crystal that really has none."], "caution": "Some of these results are doubtful; see the notes after them.", "structure": {"cell": {"a": 5.825, "b": 11.6, "c": 12.696, "beta": 93.76}, "sites": [["Ba", "8f", 0.2292, 0.2056, 0.3498], ["Ba", "8f", 0.2353, 0.1052, 0.9262], ["Mn", "8f", 0.2156, 0.4967, 0.8323], ["O", "4e", 0, 0.005, 0.25], ["O", "4e", 0, 0.3929, 0.25], ["O", "8f", 0.1842, 0.3268, 0.8683], ["O", "8f", 0.2276, 0.0979, 0.5357]], "relaxed_in": "r²SCAN+U (U = 1.7 eV on Mn)", "starting_structure": "a measured one from the Crystallography Open Database", "slab": {"atoms": 48, "thickness_A": 25.3, "surface_cell": {"a": 5.83, "b": 6.49, "gamma": 63.3}}}, "values": {"surface_energy_J_per_m2": 0.77, "ionisation_energy_eV": 3.57, "electron_affinity_eV": 0.83, "ionisation_energy_hse06_eV": 4.09, "electron_affinity_hse06_eV": 0.6, "gap_at_face_eV": 1.91, "filled_surface_states_above_valence_top_eV": 0.4, "empty_surface_states_below_conduction_bottom_eV": 0.43, "tensile_surface_stress_averaged_over_directions_N_per_m": 0.4, "outer_atoms_move_out_from_slab_middle_A": {"O": -0.2}, "moment_within_spheres_of_topmost_atoms_μB": {"Mn": 3.84}, "their_moment_within_spheres_in_the_crystal_μB": {"Mn": 3.85}}, "ground_state": {"method": "r²SCAN+U", "program": "dft", "energy_above_hull_meV_per_atom": 0, "magnetic_order": "antiferromagnetic"}, "notes_on_the_results": {"notes": ["The lowest of the face's empty states lies only 1.24 eV under the vacuum level, and so may reach well outside the face.", "The remaining notes are on the crystal's structure and ground state.", "The crystal's relaxation began in space group Cc with 24 atoms in the primitive cell, and ended within 0.03 Å of the higher symmetry of space group C2/c."]}, "run_times": {"this_property": ["The learned potential PET-OMat, first guess at the structure, which DFT may not use (24 atoms): 9 s on 4 vCPUs (Intel Xeon).", "The learned potential PET-OMat, screening and relaxations of candidate slabs, 4 runs: from 74 s (at most 96 atoms, 1 face) to 11 min (at most 96 atoms, 16 faces) on 16 vCPUs (AMD EPYC), summing to 18 min.", "r²SCAN+U relaxation in a fixed cell, 8 runs (spin-polarised, cell with vacuum): from 34 s (24 atoms, 9 k-points, 6 steps) to 6.7 min (144 atoms, 4 k-points, 6 steps) on 16 vCPUs (AMD EPYC), summing to 19 min.", "r²SCAN+U single point, 15 runs (spin-polarised): from 15 s (24 atoms, 6 k-points, cell with vacuum) to 4.1 min (144 atoms, 4 k-points, cell with vacuum) on 16 vCPUs (AMD EPYC), summing to 15 min.", "r²SCAN+U single point with band energies, 5 runs (spin-polarised): from 18 s (24 atoms, 24 k-points, bands at 1 k-point) to 13 min (144 atoms, 4 k-points, bands at 12 k-points, cell with vacuum) on 16 vCPUs (AMD EPYC), summing to 26 min.", "HSE06 single point with band energies (24 atoms, 24 k-points, bands at 1 k-point, spin-polarised): 1.7 min on 16 vCPUs (AMD EPYC).", "HSE06 single point, 4 runs (spin-polarised, cell with vacuum): from 70 s (24 atoms, 6 k-points) to 5.5 min (96 atoms, 2 k-points) on 16 vCPUs (AMD EPYC), summing to 11 min.", "Together these used 24 vCPU-hours.", "These runs were for 4 cuts of its faces together."]}}